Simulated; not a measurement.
{"formula": "TlV(SeO4)2", "space_group": "C2/m", "property": "effective masses", "method": {"name": "r²SCAN without spin–orbit coupling or phonons, as the bare bands' conductivity masses, averaged over each edge's carriers at 300 K", "program": "The DFT code and BoltzTraP2 26.3.1"}, "notes": ["A carrier's mass is the harmonic mean over directions.", "The distance to the next band is the least at one k-point, among the states within 0.1 eV of the edge.", "The moments are held in their order, which a real crystal may have lost at 300 K. Another order, even of nearly the same energy, can halve or double a heavy mass.", "Values are capped at 50 mₑ. A heavier mass is only rough, and the interpolation's noise can make it far too light.", "The remaining notes are on the crystal's structure and ground state.", "r²SCAN can choose the wrong magnetic order, or give one to a crystal that really has none."], "caution": "Some of these results are doubtful; see the notes after them.", "structure": {"cell": {"a": 8.48, "b": 5.409, "c": 8.219, "beta": 94.91}, "sites": [["Tl", "2a", 0, 0, 0], ["V", "2c", 0, 0, 0.5], ["Se", "4i", 0.3736, 0, 0.6918], ["O", "4i", 0.2376, 0, 0.5374], ["O", "4i", 0.3135, 0, 0.8733], ["O", "8j", 0.0088, 0.2546, 0.326]], "relaxed_in": "r²SCAN", "starting_structure": "a calculated one from the Alexandria database"}, "values": {"electron_mass_mₑ": 4.2, "electron_masses_by_direction_mₑ": {"along b": 1.6, "at 2° from c": 16, "at 2° from the normal to the bc plane": "over 50"}, "electron_density_of_states_mass_mₑ": 5.4, "effective_density_of_conduction_states_at_300_K_per_cm3": 3.1e+20, "distance_to_the_next_conduction_band_of_its_spin_eV": 1.0, "hole_mass_mₑ": 16, "hole_masses_by_direction_mₑ": {"along b": 5.8, "along a": "over 50", "normal to the ab plane": "over 50"}, "hole_density_of_states_mass_mₑ": 12, "effective_density_of_valence_states_at_300_K_per_cm3": 1e+21, "distance_to_the_next_valence_band_of_its_spin_eV": 0.14}, "ground_state": {"method": "r²SCAN", "program": "dft", "energy_above_hull_meV_per_atom": 122, "magnetic_order": "antiferromagnetic"}, "notes_on_the_results": {"notes": ["Electrons: 1.56 mₑ along b, 16.5 at 2° from c and 73 at 2° from the normal to the bc plane, with a harmonic mean of 4.18. Their density-of-states mass, with all bands and valleys, is 5.40 mₑ. At the edge's own wavevector, the next band of its spin lies 1.04 eV higher. Among the states within 0.1 eV of the edge, that vertical distance falls to about 1.00 eV.", "Holes: 5.83 mₑ along b, 77 along a and 5600 normal to the ab plane, with a harmonic mean of 16.2. Their density-of-states mass, with all bands and valleys, is 11.7 mₑ. At the edge's own wavevector, the next band of its spin lies 0.51 eV lower. Among the states within 0.1 eV of the edge, that vertical distance falls to about 0.14 eV.", "The gap of these bands, 0.85 eV, is well under HSE06's, 3.14, but HSE06 can overstate the gaps of such compounds, so either may be the nearer.", "The magnetic cell is twice as large as the crystal's primitive cell. That folds the bands, so the next band can be the same one, brought from another wavevector.", "The remaining notes are on the crystal's structure and ground state.", "Without a U, the gap in r²SCAN of a compound with moments on an open d shell can be several times too narrow."], "on_the_method": {"known_error": "We have no test on magnets or on bands as narrow as its electrons' and holes', whose masses depend strongly on the functional, and whose real carriers often hop as small polarons."}}, "run_times": {"this_property": ["r²SCAN single point with band energies, 5 runs (24 atoms, 120 k-points, spin-polarised): from 13 s (bands at 46 k-points) to 1.7 min (bands at 320 k-points) on 16 vCPUs, summing to 4.2 min.", "BoltzTraP2, band interpolation and Boltzmann transport (24 atoms, 6 bands, 507 irreducible k-points): 5 s on 4 vCPUs (AMD EPYC).", "Together these used 67 vCPU-minutes."]}}